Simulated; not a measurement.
{"formula": "BaCaSn6", "space_group": "P-6m2", "property": "plasma frequency and Fermi velocity", "method": {"name": "r²SCAN", "program": "The DFT code and BoltzTraP2 26.3.1", "known_error": "In our tests on 28 metals, its plasma frequencies missed the measured ones by 13% in the median and were mostly too high, most of all in the magnets Fe and FeSn, at 1.7 and 2.6 times the measured."}, "notes": ["BoltzTraP2 interpolated the bands from 1260 irreducible k-points. The sums over the Fermi surface are at 300 K, without spin–orbit coupling. The plasma frequency is Drude's, unscreened. All electrons are taken to have one mean free path λ, which isn't calculated. Correlations that make electrons heavier are left out.", "The remaining notes are on the crystal's structure and ground state.", "r²SCAN puts grey tin, the reference for Sn, about 0.1 eV per atom too far below white tin, the metal (against the real difference in Mehl et al., arXiv:2010.07168). So a metal's formation energy can be about 0.1 eV too high for each Sn atom, as our fit to measured intermetallics also finds, with a wide scatter. That changes its energy above the hull only where elemental Sn is a competing phase."], "structure": {"cell": {"a": 7.13, "c": 5.446}, "sites": [["Ba", "1a", 0, 0, 0], ["Ca", "1d", "1/3", "2/3", 0.5], ["Sn", "3j", 0.5197, 0.4803, 0], ["Sn", "3k", 0.8102, 0.1898, 0.5]], "relaxed_in": "r²SCAN", "starting_structure": "a calculated one from the Alexandria database"}, "values": {"plasma_frequency_eV": 5.14, "rms_fermi_velocity_1e5_m_per_s": 8.88, "resistivity_times_mean_free_path_1e-16_ohm_m2": 18.3, "lowest_plasma_frequency_eV": 3.0, "highest_plasma_frequency_eV": 7.83, "resistivity_times_mean_free_path_along_best_axis_1e-16_ohm_m2": 8.64, "resistivity_times_mean_free_path_along_worst_axis_1e-16_ohm_m2": 41.5}, "ground_state": {"method": "r²SCAN", "program": "dft", "energy_above_hull_meV_per_atom": 97, "magnetic_order": "none"}, "notes_on_the_results": {"notes": ["The plasma frequency is 3.00 eV in the ab plane and 7.83 along c, with a root mean square of 5.14. On their own k-mesh, these sums have 0.38 states per eV and atom at the Fermi level.", "The resistivity times λ is 41.5 × 10⁻¹⁶ Ω m² in the ab plane and 8.64 along c, with a harmonic mean of 18.3."]}, "run_times": {"this_property": ["r²SCAN single point with band energies, 2 runs (8 atoms, 252 k-points): 21 s (bands at 40 k-points) and 59 s (bands at 84 k-points) on 4 vCPUs (Intel Xeon).", "r²SCAN single point with band energies, 7 runs (8 atoms, 252 k-points): from 11 s (bands at 189 k-points) to 55 s (bands at 320 k-points) on 16 vCPUs, summing to 3.0 min.", "BoltzTraP2, band interpolation and Boltzmann transport, 5 runs (8 atoms, 5 bands): from 10 s (40 irreducible k-points) to 19 s (1,260 irreducible k-points) on 4 vCPUs (Intel Xeon), summing to 70 s.", "Together these used 57 vCPU-minutes."]}}